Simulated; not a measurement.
{"formula": "Co5Pt", "space_group": "P4/mmm", "property": "magnetocrystalline anisotropy and orbital moments", "method": {"name": "r²SCAN with spin–orbit coupling, in the projected form, by second variation, summed by tetrahedra", "program": "dft", "known_error": "On 20 ferromagnetic metals in our tests, given their measured structures and orders, it had the measured easy direction for 16 and the anisotropy constant within a factor of two for 10, but another order can reverse its sign. r²SCAN has no unique form for spins that can tilt. On 60 random magnets with small cells, in the DFT code but with smearing, older PAW data and coarser k-meshes, the spin–orbit part in its multicollinear form, which we trust less, differed from the projected form's by a median of 21%, and had the other sign for 6. In the projected form, second variation came within 10% of self-consistent runs for 56 of the 58 of those that had both."}, "notes": ["The anisotropy is for 0 K, and includes the dipolar energy. We haven't tested the orbital moments against measurements.", "An element's sites are numbered as they come in the structure.", "The remaining notes are on the crystal's structure and ground state.", "r²SCAN puts the magnetic metals Cr, Fe and Co too low in energy beside many of their compounds, so one that has been made can seem unstable, most of all where that element is among its competing phases.", "r²SCAN can give a metal moments that are too large, or that the real one lacks, and can choose the wrong order."], "caution": "Some of these results are doubtful; see the notes after them.", "values": {"anisotropy_constant_MJ_per_m3": -0.65, "anisotropy_energy_meV_per_magnetic_atom": -0.057, "easy_plane_at_right_angles_to": "c", "direction_is_clear_of_the_k_point_error": true, "field_that_turns_it_out_of_the_plane_T": 0.99, "spin_magnetisation_T": 1.64, "orbital_moments_μB": {"spins along c": {"Co1": 0.09, "Co2": 0.083, "Co3": 0.088, "Pt": 0.067}, "spins along a": {"Co1": 0.075, "Co2": 0.063, "Co3": 0.07, "Pt": 0.096}}}, "structure": {"cell": {"a": 2.612, "c": 10.304}, "sites": [["Co", "1a", 0, 0, 0], ["Co", "2g", 0, 0, 0.3145], ["Co", "2h", 0.5, 0.5, 0.1579], ["Pt", "1d", 0.5, 0.5, 0.5]], "relaxed_in": "r²SCAN", "starting_structure": "a calculated one from the Alexandria database"}, "ground_state": {"method": "r²SCAN", "program": "dft", "energy_above_hull_meV_per_atom": 73, "magnetic_order": "ferromagnetic"}, "notes_on_the_results": {"notes": ["Spin–orbit coupling is added to the collinear state by second variation. In r²SCAN the spin moments within atomic spheres are Co1 2.01, Co2 2.10, Co3 1.96, Pt 0.33 μB. The magnetic atoms are taken to be those of Co1, Co2 and Co3.", "The spins lie in the plane at right angles to c. Along c they cost 0.057 meV per magnetic atom more, so K = −0.65 MJ/m³, to within about 0.13 from the k-points and how they are summed.", "In meV per magnetic atom, the energy along a less that along c is made of −0.063 from spin–orbit coupling in second variation with smearing, +0.017 from removing the smearing and −0.011 from the dipolar fields between the atoms (without a sample's shape). Half the change in each element's spin–orbit energy is Co +0.221, Pt −0.278. That splits what two elements cause together equally between them, and would add up to the first part if second order were exact.", "Orbital moments are means over a site's atoms, projected on orthogonalised (Löwdin) atomic orbitals, in second variation, and positive where parallel to the atom's spin.", "As a magnet it has no easy axis, and so no magnetic hardness.", "The elements' parts nearly cancel, so second variation may be far off a self-consistent result.", "The dipolar part is summed over the spin density of the run without spin–orbit coupling. It leaves out each atom's field on itself, taking an atom to be all the points that lie nearest to it.", "In its projected form, r²SCAN sees the spin density only along the direction that is being tested, so a tilt of the spins away from that direction has no exchange field.", "The finest k-mesh has 17,496 points. The directions' energies are summed on it by tetrahedra, which have no smearing but converge more slowly with the k-mesh. The density, the spin and orbital moments and the elements' shares have a Gaussian smearing of 0.1 eV. The PAW data and the cutoff, of 627 eV, are the defaults of the DFT code.", "The remaining notes are on the crystal's structure and ground state.", "Another structure of this formula, one from Alexandria in space group P-62m, lies 26 meV per atom below the crystal."]}, "run_times": {"this_property": ["r²SCAN single point (6 atoms, 648 k-points, spin-polarised): 36 s on 4 vCPUs (Intel Xeon).", "NumPy and SciPy, dipolar sum over the spin density: 4 s on 4 vCPUs (Intel Xeon).", "r²SCAN single point with force-theorem magnetic anisotropy, continued from the converged state, 2 runs (6 atoms, 648 k-points, spin-polarised): 3.1 min (5,184-point k-mesh for the non-self-consistent bands) and 7.0 min (17,496-point k-mesh for the non-self-consistent bands) on 4 vCPUs (Intel Xeon).", "Together these used 43 vCPU-minutes."]}}